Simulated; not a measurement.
{"formula": "Sr3Ce2HfAs6", "space_group": "C2/m", "property": "orbital make-up of the electronic states", "method": {"name": "r²SCAN+rVV10, with Löwdin's projections of the states", "program": "our DFT code", "known_error": "In our tests on 61 crystals, our DFT code and VASP agreed within 0.05 eV on a centre and 1 point on a share nine times in ten, but another choice of orbitals often changes a share by 10 to 60% of itself, and typically moves a centre by 0.1 eV, or by 0.3 for an early metal's d and 0.7 for a metal's p."}, "notes": ["Our DFT code projects the states on free atoms' orbitals, made orthogonal by Löwdin's method, and our own script averages over energy, so counts and shares are approximate.", "A shell's centre is the mean energy of the middle 80% of its filled states, over all its element's atoms, and its marks are the means around their 10% and 90% points. Its count includes its share of the bonds, so a formally empty shell has one too.", "Energies are from the valence-band top, and states are counted down to −12 eV, or −17 for Ce 5d, Hf 5d, As 4s and As 4p. A shell may have gaps between its marks, so its centre is a mean and needn't be a level. Weight in a distant band can pull a mark far out, and the centre too.", "The shares of the highest filled and the lowest empty state are means over any states that are degenerate with them. Those within 0.3 eV can differ, since a flatter band nearby can outweigh that state.", "The rest of the states lies in shells that aren't named, such as most elements' outer s, or in no orbital, as between the atoms. Most metals' empty p shells aren't projected on, so their neighbours' counts and shares take in part of that weight.", "The empty d shell of Sr is projected on for the shares, and not for the counts.", "The d shells of Sr and Ce are wide enough to take in part of the neighbours' states, so their weight in the filled states can be too high.", "These states are calculated without spin–orbit coupling, which would split Ce 4f and Hf 5d.", "The remaining notes are on the crystal's structure and ground state.", "r²SCAN leaves the 4f electron of trivalent Ce at the Fermi level, which can make an insulator a metal. A partly filled 4f shell has several states in r²SCAN, and a calculation can end in one that is up to 0.1 eV per atom above the lowest."], "caution": "The crystal's structure or ground state is in some doubt; see the notes after the results.", "structure": {"cell": {"a": 7.278, "b": 12.61, "c": 7.464, "beta": 109.02}, "sites": [["Sr", "2a", 0, 0, 0], ["Sr", "4g", 0, 0.331, 0], ["Ce", "4h", 0, 0.1663, 0.5], ["Hf", "2d", 0, 0.5, 0.5], ["As", "4i", 0.2535, 0, 0.7174], ["As", "8j", 0.2319, 0.3402, 0.7166]], "relaxed_in": "r²SCAN+rVV10", "starting_structure": "a calculated one from the Alexandria database"}, "values": {"filled_shells": {"Ce 5d": {"electrons_per_atom": 2.3, "centre_eV": null, "lower_mark_eV": null, "upper_mark_eV": -0.9}, "Ce 4f": {"electrons_per_atom": 1.0, "centre_eV": -0.63, "lower_mark_eV": -1.6, "upper_mark_eV": -0.2}, "Hf 5d": {"electrons_per_atom": 2.7, "centre_eV": null, "lower_mark_eV": null, "upper_mark_eV": -1.2}, "As 4s": {"electrons_per_atom": 1.6, "centre_eV": -9.63, "lower_mark_eV": -10.1, "upper_mark_eV": -8.8}, "As 4p": {"electrons_per_atom": 4.1, "centre_eV": -1.57, "lower_mark_eV": -2.9, "upper_mark_eV": -0.5}}, "shares_within_0.3_eV_of_the_valence_band_top_percent": {"As 4p": 54, "Ce 4f": 35, "Sr 4d": 5, "Ce 5d": 3, "Hf 5d": 1, "the rest": 1}, "shares_within_0.3_eV_of_the_conduction_band_bottom_percent": {"Ce 4f": 94, "Sr 4d": 2, "Ce 5d": 2, "Hf 5d": 1, "As 4p": 1}, "shares_of_the_highest_filled_state_percent": {"Ce 4f": 54, "As 4p": 45, "the rest": 1}, "shares_of_the_lowest_empty_state_percent": {"Ce 4f": 77, "Sr 4d": 9, "Ce 5d": 6, "Hf 5d": 6, "As 4p": 1, "the rest": 1}}, "ground_state": {"method": "r²SCAN+rVV10", "program": "our DFT code", "energy_above_hull_meV_per_atom": 9, "magnetic_order": "none"}, "notes_on_the_results": {"notes": ["Part of Ce 5d lies far down, among the s bands, which pull its lower mark down to −9.3 eV, and can pull its centre too, which comes out at −2.56 eV, so neither is given as a value.", "Part of Hf 5d lies far down, among the s bands, which pull its lower mark down to −7.6 eV, and can pull its centre too, which comes out at −2.28 eV, so neither is given as a value.", "The remaining notes are on the crystal's structure and ground state.", "At its size, the gap in r²SCAN+rVV10 is typically 20 to 40% too narrow, by our tests, and can be under half the real one.", "Its Ce comes out tetravalent, with no moment, which is doubtful in a compound without N, O, F or Cl: in our tests Ce was trivalent in all 30 such compounds that had a gap and a measured structure, though most of their formulas ask for that. So the real crystal, if it exists, may have moments on Ce, and then a narrower gap or none, whatever the method's usual error."]}, "run_times": {"this_property": ["Our DFT code, r²SCAN+rVV10 single point with density of states, 2 runs (12 atoms, 100 k-points, 648-point k-mesh for the density of states): 61 to 77 s each on 16 vCPUs (Intel Xeon).", "Of these, the runs added for the analysis of the shells (methods run: r²SCAN+rVV10) used 16 vCPU-minutes.", "Of these, the runs added for the analysis of the band edges (methods run: r²SCAN+rVV10) used 21 vCPU-minutes.", "A calculation may also rest on runs that weren't added for it."]}}